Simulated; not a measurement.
{"formula": "TlFeBr5", "space_group": "P-1", "property": "refractive index and optical absorption", "method": {"name": "r²SCAN+U+rVV10 by independent particles, moved to HSE06's gap, without excitons, local fields, phonons or spin–orbit coupling", "program": "dft", "known_error": "We have no test on magnets, and in our tests on 54 other crystals with direct gaps over 1.2 eV, it missed the refractive index measured below the gap by 3% on average."}, "notes": ["In a magnet one shift for all transitions is crude, and those within an ion's own shell, which colour many such crystals, are missing. If p, d or f levels of Tl form a band edge, spin–orbit coupling mixes them, which can brighten a weak or forbidden transition, though not one that parity forbids, and can shrink the spread between polarisations.", "The onsets share the error of HSE06's gap. In our tests on 44 magnetic insulators of 3d metals, HSE06 missed the measured gap, mostly an edge of absorption, by 0.7 eV on average, and was usually too wide.", "The remaining notes are on the crystal's structure and ground state.", "In our tests on five chlorides and bromides, the gap in r²SCAN with a U was up to 1.5 eV too narrow.", "r²SCAN+U+rVV10 can choose the wrong magnetic order, or give one to a crystal that really has none."], "caution": "The crystal's structure or ground state is in some doubt; see the notes after the results.", "structure": {"cell": {"a": 7.38, "b": 7.673, "c": 9.416, "alpha": 98.08, "beta": 105.69, "gamma": 104.62}, "sites": [["Tl", "1a", 0, 0, 0], ["Tl", "1g", 0, 0.5, 0.5], ["Fe", "2i", 0.49, 0.1805, 0.7714], ["Br", "2i", 0.1104, 0.1993, 0.2635], ["Br", "2i", 0.1564, 0.7187, 0.146], ["Br", "2i", 0.3636, 0.8845, 0.6185], ["Br", "2i", 0.3952, 0.214, 0.9933], ["Br", "2i", 0.4005, 0.3992, 0.6414]], "relaxed_in": "r²SCAN+U+rVV10 (U = 2.5 eV on Fe)", "starting_structure": "a calculated one from the Alexandria database"}, "values": {"refractive_index_at_long_wavelengths": 2.11, "electronic_permittivity": 4.44, "refractive_index_at_589_nm": 2.39, "refractive_index_at_589_nm_by_polarisation": {"at 40° from a": 2.18, "at 36° from b": 2.38, "at 41° from c": 2.6}, "birefringence_at_long_wavelengths": 0.254, "birefringence_at_589_nm": 0.426, "abbe_number": null, "onset_of_direct_absorption_at_1_per_μm_eV": 2.29, "onset_above_band_gap_eV": 0.09, "onset_of_direct_absorption_at_10_per_μm_eV": 2.69, "direct_absorption_at_589_nm_per_μm": 0, "efficiency_of_an_ideal_solar_cell_0.5_μm_thick_by_direct_absorption_percent": 15.7}, "ground_state": {"method": "r²SCAN+U+rVV10", "program": "dft", "energy_above_hull_meV_per_atom": 71, "magnetic_order": "antiferromagnetic"}, "notes_on_the_results": {"notes": ["Every transition is moved up by 0.60 eV, which makes the least direct gap 2.29 eV, as in HSE06. The band gap in HSE06 is 2.20 eV, and without phonons nothing is absorbed between the two.", "The transition across r²SCAN+U+rVV10's least direct gap is weak: its Kane energy 2|p|²/m is 0.05 eV, as a mean over polarisations. The first transition at that point whose mean Kane energy is 1 eV or more lies 2.67 eV higher.", "Some polarisation reaches 1 per μm at 2.29 eV, and at 2.38 eV all of them do, a spread of 0.09 eV. The first polarisation lies at 27° from b and the last at 43° from a, 87° apart.", "Up to 9 eV, the mean ε₂, smoothed by 0.1 eV, has peaks of 4.9 at 3.1 eV and 3.4 at 6.1 eV.", "The mean index rises by 0.3380 from 656 to 486 nm, for an Abbe number of 4.1, which doesn't count, since the crystal absorbs at or near those wavelengths.", "Sunlight (AM1.5G) offers 10.6 mA/cm² above the band gap of 2.20 eV, of which a film 500 nm thick on a mirror, with no reflection at its front, absorbs 9.0 by direct transitions. With only the radiative loss of a perfect absorber with that gap, a film's efficiency would be 15.7%.", "The remaining notes are on the crystal's structure and ground state.", "The crystal's relaxation moved far from the starting structure."]}, "run_times": {"this_property": ["HSE06 single point with band energies (28 atoms, 6 k-points, bands at 8 k-points, spin-polarised): 2.4 min on 32 vCPUs (Intel Xeon).", "r²SCAN+U+rVV10 single point with independent-particle optics (28 atoms, 40 k-points, 20-point k-mesh for the optics, 313 bands, k·p interpolation between the k-points, spin-polarised): 2.4 min on 16 vCPUs (AMD EPYC).", "r²SCAN+U+rVV10 single point with independent-particle optics (28 atoms, 40 k-points, 1 k-point for the optics, 76 empty bands, spin-polarised): 3.4 min on 16 vCPUs (Intel Xeon).", "Together these used 2.8 vCPU-hours."]}}